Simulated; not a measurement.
{"formula": "Y8In", "space_group": "I4/mmm", "property": "plasma frequency and Fermi velocity", "method": {"name": "r²SCAN", "program": "The DFT code and BoltzTraP2 26.3.1", "known_error": "In our tests on 28 metals, its plasma frequencies missed the measured ones by 13% in the median and were mostly too high, most of all in the magnets Fe and FeSn, at 1.7 and 2.6 times the measured."}, "notes": ["BoltzTraP2 interpolated the bands from 350 irreducible k-points. The sums over the Fermi surface are at 300 K, without spin–orbit coupling. The plasma frequency is Drude's, unscreened. All electrons are taken to have one mean free path λ, which isn't calculated. Correlations that make electrons heavier are left out.", "These are the figures of the magnetic order that is given, and can change much with that order.", "The remaining notes are on the crystal's structure and ground state.", "r²SCAN can give a metal moments that are too large, or that the real one lacks, and can choose the wrong order."], "caution": "The crystal's structure or ground state is in some doubt; see the notes after the results.", "structure": {"cell": {"a": 12.095, "c": 3.924}, "sites": [["Y", "8h", 0.34, 0.34, 0], ["Y", "8i", 0.3366, 0, 0], ["In", "2a", 0, 0, 0]], "relaxed_in": "r²SCAN", "starting_structure": "a calculated one from the Alexandria database"}, "values": {"plasma_frequency_eV": 2.01, "rms_fermi_velocity_1e5_m_per_s": 2.38, "resistivity_times_mean_free_path_1e-16_ohm_m2": 32.1, "lowest_plasma_frequency_eV": 1.68, "highest_plasma_frequency_eV": 2.55, "resistivity_times_mean_free_path_along_best_axis_1e-16_ohm_m2": 21.5, "resistivity_times_mean_free_path_along_worst_axis_1e-16_ohm_m2": 42.6}, "ground_state": {"method": "r²SCAN", "program": "dft", "energy_above_hull_meV_per_atom": 96, "magnetic_order": "antiferromagnetic"}, "notes_on_the_results": {"notes": ["The plasma frequency is 1.68 eV in the ab plane and 2.55 along c, with a root mean square of 2.01. On their own k-mesh, these sums have 0.87 states per eV and atom at the Fermi level.", "The resistivity times λ is 42.6 × 10⁻¹⁶ Ω m² in the ab plane and 21.5 along c, with a harmonic mean of 32.1.", "The remaining notes are on the crystal's structure and ground state.", "Started from a learned potential's guess instead, DFT relaxes the crystal into another form, with space group I4/mmm and 31.85 Å³ per atom, which is 10 meV per atom lower, and which the energy above the hull doesn't count."]}, "run_times": {"this_property": ["r²SCAN single point with band energies, 5 runs (9 atoms, 375 k-points, spin-polarised): from 20 s (bands at 135 k-points) to 95 s (bands at 320 k-points) on 16 vCPUs, summing to 3.4 min.", "BoltzTraP2, band interpolation and Boltzmann transport, 3 runs (9 atoms, 18 bands): from 6 s (72 irreducible k-points) to 7 s (350 irreducible k-points) on 4 vCPUs (AMD EPYC), summing to 19 s.", "Together these used 56 vCPU-minutes."]}}